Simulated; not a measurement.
{"formula": "EuIn2As2", "space_group": "P6_3/mmc", "property": "a calculation that gave no result", "of": "relaxed structure and ground state", "method": {"name": "optB86b-vdW", "program": "VASP 6.6.1", "in_general": "The crystal is relaxed with density functional theory in VASP, a plane-wave PAW code, using optB86b-vdW, a nonlocal van der Waals functional, with spin. DFT starts from a learned potential's guess (PET-MAD or PET-OMat) where that lies near the starting structure, and from the starting structure too where the guess goes far. A few collinear magnetic orders are tried wherever a moment survives, and the relaxation keeps the starting symmetry unless such an order lowers it. All this is at 0 K, for perfectly ordered crystals, without zero-point energy, spin–orbit coupling or a Hubbard U. VASP gives the energies, forces and stresses, and our own optimiser moves the atoms and the cell, with the stress corrected for the finite cutoff."}, "notes": ["Its times may leave out other runs that it had begun."], "structure": {"relaxed_in": null, "starting_structure": "a measured one from the Crystallography Open Database", "before_relaxation": {"space_group": "P6_3/mmc", "cell": {"a": 4.207, "c": 17.889}, "sites": [["Eu", "2a", 0, 0, 0], ["In", "4f", "1/3", "2/3", 0.1727], ["As", "4f", "1/3", "2/3", 0.6075]]}}, "notes_on_the_results": {"notes": ["The electrons did not reach self-consistency."]}, "run_times": {"this_calculation": ["VASP, optB86b-vdW single point, 6 runs (10 atoms, spin-polarised): from 1.7 min (25 k-points, light settings) to 12 min (400 k-points) on 16 vCPUs, summing to 39 min.", "VASP, optB86b-vdW single point, 7 runs (spin-polarised): from 8.8 min (20 atoms, 64 k-points, light settings) to 2.5 h (40 atoms, 32 k-points, light settings) on 32 vCPUs, summing to 6.9 h.", "The learned potential PET-OMat, finite-difference Hessian to precondition DFT's relaxation (10 atoms): 9 s on 4 vCPUs (Intel Xeon).", "VASP, optB86b-vdW relaxation (10 atoms, 98 k-points, spin-polarised, 4 steps): 20 min on 16 vCPUs (AMD EPYC).", "VASP, optB86b-vdW single point with band energies, with its SCF unconverged, 2 runs (10 atoms, 400 k-points, spin-polarised): 66 to 85 min each on 16 vCPUs.", "VASP, check of an input that wasn't run, unfinished: 2 s on 16 vCPUs (AMD EPYC).", "Together these used 277 vCPU-hours."]}}